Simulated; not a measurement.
{"formula": "BaCa4Cu2N4", "space_group": "P4/ncc", "property": "relaxed structure and formation energy", "method": {"name": "r²SCAN", "program": "dft", "known_error": "On compounds other than oxides and halides in our tests, it missed measured formation enthalpies by 0.06 eV per atom and volumes by 1.6% on average. Its competing phases and elements may have used any of our builds. Put on one zero, their energies agreed within 0.13 meV per atom in nine of ten, but about one magnetic run in fifty ended in another state."}, "notes": ["A learned potential took the relaxation's first steps, and DFT finished it. No distortion of lower symmetry was looked for, except any that an order of spins or orbitals brings, so the crystal may be unstable against one.", "The hull is built from a list of measured and predicted phases of these elements, in the same method. Most of those were relaxed by a learned potential and then loosely by DFT, which in a few left the potential's cell as it was.", "In our tests the cohesive energies of 22 transition metals missed by 0.4 eV per atom on average, and a compound carries its elements' errors in proportion.", "The formation energy is relative to bcc Ba, fcc Ca, fcc Cu and N₂ molecules.", "Our list of phases has no other structure of this formula, so none was compared."], "caution": "Some of these results are doubtful; see the notes after them.", "structure": {"origin_choice": 2, "cell": {"a": 8.228, "c": 12.42}, "sites": [["Ba", "4c", 0.25, 0.25, 0.1555], ["Ca", "16g", 0.0839, 0.6306, 0.0877], ["Cu", "8f", 0.097, 0.903, 0.25], ["N", "16g", 0.0693, 0.6245, 0.8963]], "relaxed_in": "r²SCAN", "before_relaxation": {"source": "a measured one from the Crystallography Open Database", "space_group": "P4/ncc", "origin_choice": 2, "cell": {"a": 8.237, "c": 12.573}, "sites": [["Ba", "4c", 0.25, 0.25, 0.1545], ["Ca", "16g", 0.0829, 0.631, 0.0876], ["Cu", "8f", 0.0964, 0.9036, 0.25], ["N", "16g", 0.0695, 0.6242, 0.8961]]}}, "values": {"formation_energy_eV_per_atom": -0.769, "energy_above_hull_meV_per_atom": 0, "cohesive_energy_eV_per_atom": 4.16, "band_gap_eV": 0.44, "gap_is_direct": false, "least_direct_gap_eV": 0.47, "density_g_per_cm3": 3.8, "volume_Å3_per_atom": 19.11, "magnetic_order": "none", "dimensions_of_bonding": 3, "is_polar": false, "nearest_neighbours_Å": {"Cu–N": 1.85, "Ca–N": 2.38, "Ba–N": 2.9}, "neighbours": {"Ba": "4 N at 2.90 Å [BaN₄, all to one side, with angles of 87 and 154°]", "Ca": "4 N (1 at 2.38, 2 at 2.46 and 1 at 2.50 Å) [CaN₄, with angles of 92 to 155°]", "Cu": "2 N at 1.85 Å (180° apart)", "N": "1 Cu at 1.85 Å, 4 Ca (1 at 2.38, 2 at 2.46 and 1 at 2.50 Å) and 1 Ba at 2.90 Å"}, "shortest_distances_of_other_pairs_Å": {"Ca–Cu": 3.02, "Ca–Ca": 3.23, "Ba–Cu": 3.33, "Ba–Ca": 3.52, "Cu–Cu": 3.56}, "lowest_mixture_of_other_formulas": [{"formula": "Ca5Cu2N4", "space_group": "P4/ncc", "share_of_atoms": 0.5, "formation_energy_eV_per_atom": -0.798, "structure_is_from": "the Materials Project"}, {"formula": "BaCuN", "space_group": "C2/c", "share_of_atoms": 0.273, "formation_energy_eV_per_atom": -0.489, "structure_is_from": "the Materials Project"}, {"formula": "Ca3N2", "space_group": "Ia-3", "share_of_atoms": 0.227, "formation_energy_eV_per_atom": -0.953, "structure_is_from": "the Materials Project"}], "energy_above_that_mixture_meV_per_atom": -20}, "measured": ["Measured at an unlisted temperature: a = 8.237 Å and c = 12.573 Å (Niewa and DiSalvo, Journal of Alloys and Compounds, 1998; COD 1005052). The relaxed volume is 1.4% smaller. In the measured cell, the relaxed fractional coordinates put every atom within 0.02 Å of its measured place.", "Measured: volume 19.39 Å³/atom (diffraction)."], "notes_on_the_results": {"notes": ["With a gap as narrow as this crystal's, r²SCAN can put the wrong valley lowest, as it does in Ge.", "Through its 4 N, Ba shares edges with 4 Ca, and corners with 8 Ca. Through its 4 N, Ca shares edges with 1 Ba and 4 Ca, and corners with 2 Ba and 4 Ca (Ca–N–Ca 113 to 159°). That count leaves out Cu.", "The relaxed crystal is itself among the listed phases, one from the Materials Project, and the Materials Project or the COD lists a sample in its space group.", "No moments survive from a start with parallel spins.", "The band gap is indirect, from a point near k = (0.33, 0, 0) to Γ. At their nearest, the two edges' k-points lie 0.25 Å⁻¹ apart. The least direct gap lies at Γ. Here k is in the reciprocal axes of the conventional cell.", "In r²SCAN, a gap as narrow as this crystal's is often half the real one, or less."]}, "run_times": {"relaxation_and_ground_state": ["The learned potential PET-MAD, first guess at the structure, which DFT may not use (44 atoms): 13 s on 4 vCPUs (Intel Xeon).", "r²SCAN single point, 3 runs (44 atoms): from 23 s (75 k-points) to 27 s (18 k-points, spin-polarised) on 16 vCPUs (AMD EPYC), summing to 74 s.", "r²SCAN relaxation (44 atoms, 36 k-points, 4 steps): 24 s on 16 vCPUs (AMD EPYC).", "r²SCAN single point with band energies, 2 runs (44 atoms, 36 k-points): 22 s (bands at 10 k-points) and 36 s (bands at 42 k-points) on 16 vCPUs (AMD EPYC).", "Together these used 42 vCPU-minutes."]}}